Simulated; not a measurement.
{"material": "amorphous HfSiO₄ on monolayer WSe₂", "family": "amorphous insulators on monolayer channels", "design": {"channel": "WSe2", "host": "Hf", "guest": "Si", "share": 0.5, "nitrogen": 0}, "what": "one periodic stack of amorphous HfSiO₄ and monolayer WSe₂, with two interfaces", "formula": "Hf21W12H8O88Se24Si21", "method": "A stack is periodic, with one perfect trigonal prismatic sheet of 12 formula units between the two faces of a film of the insulator. The film was melted and quenched alone by the learned potential PET-MAD, with every mass set to 25 u, and four hydrogens on each face, which extra anions balance (two H₂O in an oxide). Restraints kept it within 21 Å, the anions apart, and each hydrogen on an anion near its face. That potential, with D3's dispersion, laid the sheet on the film and set the stack's height. Then r²SCAN+rVV10 relaxed its atoms for up to about eight steps at Γ, and r²SCAN at one other k-point lined up the sheet and the film's middle by the potentials at their atoms. The insulator's edges are medians over 6 cells of the glass alone, which PET-MAD quenched and r²SCAN relaxed. They are from PBE0 with 1/ε∞ of exact exchange, in one snapshot of PET-MAD's zero-point and 300 K vibrations. The sheet is cut from the 2H crystal, as r²SCAN+rVV10 relaxes that. Its edges are the free sheet's in HSE06, each moved as spin–orbit coupling moves r²SCAN's. The code is our DFT code, but for the crystal, the spin–orbit shifts and the glass's ε∞, which are VASP's.", "check_against_measurements": {"summary": "This method failed its check, against 20 barriers for holes by photoemission on MoS₂ and WS₂ of one or more layers. A change of insulator was 1.31 eV off (root mean square), where 0.5 was allowed and predicting no change gives 1.28. The values were 1.0 eV off, and the worst, one each of TiO₂ and ZnO, 2.5 eV. Three changes of channel on silica were 0.95 eV off, against 0.57. Six conduction edges by internal photoemission were from 0.4 eV too low to 1.4 eV too high. These figures are from before hydrogen was tethered to the anions in the melt. The channel's gap, which the barrier for electrons subtracts, is unchecked, as are the density, the permittivity and the bonds.", "properties": {}}, "caveats": ["The barriers rest on the dipoles of the film's faces, which the potential and the assumed amount of hydrogen set, and the standard errors leave that out. The potential feels no long-range field, and nothing keeps a film unpolarised. So a stack's barriers are for the film's middle, between faces whose own can differ by 2 eV. An insulator that is grown on a sheet may meet it quite differently, and its screening of the sheet's gap isn't included.", "A stack has a gap if r²SCAN gives it over 0.3 eV at its one k-point. The others are averaged in, and the mean is unsound if they are the majority.", "By our own rule, a cell is partly crystallised if its cations' strongest Bragg peak is over half a perfect crystal's. Glassy ones have 0.15 to 0.4 of it, and some lie between.", "The hybrid's gaps of these glasses can miss those of real films by about 2 eV either way. Silica's is 9.9 eV against a measured 8.9 (Afanas'ev and Stesmans, 2000).", "The quick quench leaves defects in some films, such as molecules of water, or silicon with under four anions."], "against_photoemission": "This very pair wasn't compared. In the check's SiO₂ on multilayer WSe₂, the insulator's conduction edge over the channel's valence edge is 0.41 eV below one group's measured value. This design may miss by another amount.", "this_stack": {"electron_barrier_ev": 1.387, "hole_barrier_ev": 4.41, "r2scan_gap_at_one_k_point_ev": 2.28}, "mean_of_all_stacks": {"electron_barrier_ev": 1.395, "hole_barrier_ev": 4.403, "percent_with_a_gap": 100.0}, "partly_crystallised": false, "strongest_bragg_peak_of_the_cations": 0.275, "closest_pair_across_without_hydrogen": {"atoms": "Se–O", "angstrom": 3.16}, "hydrogens_on_no_anion": 0, "oxygens_with_two_or_more_hydrogens": 1, "silicons_with_under_four_anions": 0, "quench_ps": 13.8, "structure_from_learned_potential": {"lattice_angstrom": [[11.424, 0.0, 0.0], [-5.712, 9.894, 0.0], [0.0, 0.0, 26.862]], "sites_fractional": [["W", 0.1563, 0.6726, 0.0582], ["Se", 0.8225, 0.3383, 0.9966], ["Se", 0.824, 0.341, 0.1204], ["W", 0.323, 0.0061, 0.0588], ["Se", 0.9901, 0.6726, 0.9959], ["Se", 0.9891, 0.6739, 0.1191], ["W", 0.1556, 0.1732, 0.0585], ["Se", 0.8223, 0.8402, 0.9958], ["Se", 0.823, 0.8388, 0.1197], ["W", 0.3227, 0.5068, 0.0587], ["Se", 0.9889, 0.1724, 0.9965], ["Se", 0.9893, 0.1726, 0.1204], ["W", 0.4891, 0.8389, 0.059], ["Se", 0.1564, 0.5061, 0.9963], ["Se", 0.1562, 0.5065, 0.1204], ["W", 0.49, 0.3403, 0.0587], ["Se", 0.1577, 0.0074, 0.9965], ["Se", 0.155, 0.0056, 0.12], ["W", 0.6563, 0.6727, 0.058], ["Se", 0.3231, 0.3407, 0.9972], ["Se", 0.3227, 0.3398, 0.1205], ["W", 0.8231, 0.0059, 0.0585], ["Se", 0.4892, 0.6733, 0.9966], ["Se", 0.4902, 0.6725, 0.1205], ["W", 0.6565, 0.1734, 0.0592], ["Se", 0.3237, 0.84, 0.9968], ["Se", 0.3216, 0.8385, 0.1206], ["W", 0.8228, 0.5063, 0.058], ["Se", 0.4904, 0.1732, 0.9976], ["Se", 0.4893, 0.1733, 0.1208], ["W", 0.9891, 0.8398, 0.0575], ["Se", 0.6556, 0.5053, 0.9962], ["Se", 0.657, 0.5071, 0.1202], ["W", 0.9899, 0.3396, 0.0585], ["Se", 0.6554, 0.0066, 0.9979], ["Se", 0.6568, 0.0059, 0.1205], ["O", 0.8286, 0.7843, 0.5587], ["O", 0.2924, 0.8511, 0.6258], ["Si", 0.6231, 0.8157, 0.4009], ["Si", 0.3725, 0.0129, 0.6307], ["O", 0.8051, 0.5783, 0.4987], ["Hf", 0.5791, 0.0238, 0.3644], ["Hf", 0.9723, 0.7181, 0.5326], ["O", 0.9984, 0.7688, 0.3368], ["O", 0.3388, 0.286, 0.7839], ["Hf", 0.831, 0.9047, 0.5002], ["O", 0.5529, 0.9215, 0.8269], ["O", 0.3299, 0.2919, 0.6864], ["O", 0.5591, 0.5051, 0.4649], ["O", 0.6661, 0.9023, 0.3481], ["O", 0.6593, 0.3568, 0.4443], ["Hf", 0.1051, 0.2699, 0.5132], ["O", 0.7527, 0.8475, 0.4334], ["Si", 0.1693, 0.7809, 0.7405], ["O", 0.9725, 0.6704, 0.6047], ["O", 0.6454, 0.8317, 0.5319], ["Si", 0.6677, 0.0527, 0.8569], ["Si", 0.5932, 0.2082, 0.6971], ["O", 0.4949, 0.5263, 0.5567], ["O", 0.9005, 0.6992, 0.6888], ["O", 0.9808, 0.3272, 0.3719], ["O", 0.2234, 0.5344, 0.2625], ["O", 0.2802, 0.5314, 0.6589], ["O", 0.7956, 0.3942, 0.344], ["Si", 0.1623, 0.6338, 0.2692], ["O", 0.0661, 0.5578, 0.3179], ["O", 0.5941, 0.1205, 0.8895], ["Si", 0.9438, 0.3544, 0.6038], ["Si", 0.5364, 0.8671, 0.556], ["O", 0.4633, 0.7396, 0.5945], ["O", 0.9811, 0.9893, 0.3218], ["O", 0.4822, 0.0603, 0.6749], ["O", 0.7137, 0.2007, 0.7255], ["O", 0.8353, 0.3913, 0.5791], ["Si", 0.7047, 0.515, 0.4521], ["O", 0.3141, 0.4015, 0.4864], ["Si", 0.1113, 0.5699, 0.4648], ["O", 0.7787, 0.1712, 0.8227], ["O", 0.2493, 0.9587, 0.4775], ["O", 0.221, 0.9823, 0.3109], ["O", 0.2561, 0.4227, 0.3681], ["O", 0.5997, 0.7348, 0.7654], ["O", 0.7732, 0.5933, 0.4015], ["O", 0.0283, 0.707, 0.7725], ["Hf", 0.643, 0.6786, 0.5929], ["O", 0.9841, 0.8626, 0.4763], ["O", 0.1686, 0.1232, 0.4836], ["O", 0.4975, 0.0879, 0.4295], ["O", 0.2972, 0.8406, 0.777], ["Si", 0.4271, 0.3304, 0.7332], ["Si", 0.8829, 0.6376, 0.7447], ["Si", 0.1283, 0.9828, 0.4548], ["Hf", 0.3688, 0.8827, 0.4509], ["O", 0.6923, 0.5494, 0.6192], ["O", 0.1686, 0.8911, 0.7044], ["O", 0.8343, 0.4796, 0.7317], ["O", 0.0955, 0.6466, 0.5119], ["O", 0.7732, 0.6499, 0.7794], ["O", 0.0114, 0.9987, 0.6529], ["Hf", 0.1302, 0.46, 0.7063], ["O", 0.6153, 0.0013, 0.5893], ["O", 0.7563, 0.1489, 0.3243], ["O", 0.5394, 0.5426, 0.8314], ["O", 0.7305, 0.3915, 0.8378], ["O", 0.7565, 0.97, 0.7169], ["O", 0.7485, 0.9982, 0.8917], ["O", 0.5176, 0.2574, 0.7342], ["Hf", 0.8261, 0.5132, 0.6452], ["Si", 0.6136, 0.6011, 0.7786], ["Hf", 0.8581, 0.161, 0.6973], ["O", 0.0527, 0.3504, 0.5684], ["O", 0.4807, 0.8099, 0.7119], ["O", 0.2152, 0.3955, 0.8578], ["O", 0.4458, 0.0924, 0.5788], ["Hf", 0.2766, 0.099, 0.5446], ["Si", 0.3211, 0.9203, 0.3152], ["O", 0.6754, 0.0147, 0.2457], ["Hf", 0.3708, 0.3699, 0.8479], ["O", 0.1132, 0.9085, 0.5646], ["O", 0.0287, 0.463, 0.8279], ["O", 0.0729, 0.634, 0.2217], ["O", 0.6688, 0.1861, 0.5083], ["Si", 0.6376, 0.2108, 0.4528], ["O", 0.2701, 0.7911, 0.2789], ["O", 0.2719, 0.6661, 0.4432], ["Hf", 0.659, 0.1904, 0.5809], ["O", 0.7347, 0.1929, 0.4107], ["Hf", 0.1193, 0.3972, 0.3174], ["O", 0.0083, 0.2288, 0.2803], ["Hf", 0.1669, 0.184, 0.6455], ["O", 0.3449, 0.884, 0.3725], ["Hf", 0.0629, 0.8605, 0.6413], ["Hf", 0.3325, 0.5242, 0.427], ["O", 0.0615, 0.2629, 0.6737], ["Si", 0.4571, 0.4236, 0.5114], ["O", 0.3919, 0.2519, 0.894], ["Hf", 0.9211, 0.5855, 0.3647], ["Hf", 0.8581, 0.0456, 0.2922], ["O", 0.8481, 0.9502, 0.2295], ["O", 0.2616, 0.0639, 0.6308], ["O", 0.9907, 0.4527, 0.6525], ["Si", 0.0759, 0.9309, 0.3399], ["O", 0.1943, 0.2137, 0.5718], ["O", 0.0129, 0.5715, 0.4226], ["O", 0.1265, 0.9882, 0.3962], ["O", 0.2983, 0.6539, 0.8494], ["O", 0.831, 0.1998, 0.6247], ["O", 0.506, 0.6604, 0.3986], ["O", 0.4796, 0.0267, 0.3026], ["O", 0.2464, 0.5254, 0.7705], ["O", 0.4394, 0.2784, 0.5238], ["O", 0.5483, 0.8951, 0.4253], ["O", 0.1138, 0.4283, 0.4689], ["O", 0.536, 0.4922, 0.7349], ["O", 0.4328, 0.8725, 0.5172], ["Hf", 0.3523, 0.7241, 0.654], ["O", 0.929, 0.102, 0.5053], ["Si", 0.6317, 0.8192, 0.7111], ["Si", 0.8277, 0.2801, 0.3614], ["O", 0.6426, 0.7445, 0.6632], ["O", 0.1813, 0.6672, 0.7051], ["Hf", 0.4117, 0.7661, 0.7938], ["Si", 0.1859, 0.5039, 0.8288], ["O", 0.9661, 0.3111, 0.7458], ["O", 0.656, 0.3008, 0.6474], ["Hf", 0.8485, 0.3517, 0.7941], ["H", 0.9124, 0.9201, 0.2256], ["H", 0.5979, 0.0206, 0.2582], ["H", 0.6477, 0.9487, 0.2195], ["H", 0.0148, 0.5462, 0.2077], ["H", 0.4247, 0.189, 0.8938], ["H", 0.6352, 0.2161, 0.8814], ["H", 0.6979, 0.9054, 0.9019], ["H", 0.7264, 0.4692, 0.8466]]}, "structure_after_r2scan": {"lattice_angstrom": [[11.424, 0.0, 0.0], [-5.712, 9.894, 0.0], [0.0, 0.0, 26.862]], "sites_fractional": [["W", 0.0774, 0.6347, 0.06], ["Se", 0.7434, 0.3003, 0.9978], ["Se", 0.7446, 0.3021, 0.1223], ["W", 0.2441, 0.9673, 0.0607], ["Se", 0.9108, 0.6348, 0.9977], ["Se", 0.9097, 0.6342, 0.1218], ["W", 0.077, 0.1346, 0.0607], ["Se", 0.7438, 0.8017, 0.9977], ["Se", 0.7431, 0.8005, 0.1221], ["W", 0.2441, 0.4679, 0.0602], ["Se", 0.9118, 0.1352, 0.9982], ["Se", 0.9104, 0.1355, 0.1225], ["W", 0.4098, 0.8003, 0.0604], ["Se", 0.0776, 0.468, 0.9978], ["Se", 0.0771, 0.4677, 0.1222], ["W", 0.4105, 0.3006, 0.0604], ["Se", 0.0781, 0.9685, 0.9983], ["Se", 0.0768, 0.9672, 0.1226], ["W", 0.577, 0.6345, 0.0599], ["Se", 0.2438, 0.3009, 0.9985], ["Se", 0.2442, 0.3015, 0.1226], ["W", 0.7445, 0.9684, 0.0602], ["Se", 0.4101, 0.6344, 0.9978], ["Se", 0.4107, 0.634, 0.1225], ["W", 0.5772, 0.1346, 0.0606], ["Se", 0.2442, 0.8015, 0.998], ["Se", 0.2437, 0.8004, 0.1226], ["W", 0.7437, 0.4677, 0.0598], ["Se", 0.4103, 0.1333, 0.9986], ["Se", 0.4106, 0.1345, 0.1229], ["W", 0.9103, 0.8013, 0.06], ["Se", 0.5764, 0.4673, 0.9978], ["Se", 0.5776, 0.4682, 0.1221], ["W", 0.9107, 0.3013, 0.06], ["Se", 0.5762, 0.9675, 0.9986], ["Se", 0.577, 0.967, 0.1224], ["O", 0.8503, 0.7923, 0.5589], ["O", 0.3115, 0.8599, 0.6251], ["Si", 0.6434, 0.8223, 0.4017], ["Si", 0.3923, 0.0216, 0.6307], ["O", 0.8299, 0.5886, 0.4983], ["Hf", 0.6025, 0.0297, 0.3631], ["Hf", 0.9953, 0.7277, 0.5326], ["O", 0.0235, 0.7783, 0.3383], ["O", 0.3628, 0.2985, 0.7855], ["Hf", 0.853, 0.9132, 0.5007], ["O", 0.5693, 0.9333, 0.8269], ["O", 0.3484, 0.2991, 0.6879], ["O", 0.5834, 0.5094, 0.4646], ["O", 0.6827, 0.9045, 0.3483], ["O", 0.6891, 0.3645, 0.4454], ["Hf", 0.1273, 0.2782, 0.5132], ["O", 0.7738, 0.8559, 0.4343], ["Si", 0.1883, 0.7887, 0.7398], ["O", 0.9943, 0.6779, 0.6043], ["O", 0.668, 0.8425, 0.5326], ["Si", 0.6755, 0.0686, 0.8574], ["Si", 0.6133, 0.218, 0.6965], ["O", 0.5167, 0.5365, 0.5554], ["O", 0.9206, 0.7101, 0.6878], ["O", 0.0057, 0.3348, 0.3696], ["O", 0.2353, 0.5445, 0.2581], ["O", 0.2975, 0.5374, 0.6586], ["O", 0.8173, 0.3987, 0.3434], ["Si", 0.1772, 0.6454, 0.2679], ["O", 0.0875, 0.5671, 0.318], ["O", 0.5929, 0.1366, 0.8832], ["Si", 0.9637, 0.3626, 0.6031], ["Si", 0.5564, 0.8751, 0.5563], ["O", 0.4834, 0.7469, 0.5947], ["O", 0.0029, 0.9969, 0.3213], ["O", 0.501, 0.0694, 0.6752], ["O", 0.7348, 0.2106, 0.7241], ["O", 0.8555, 0.3997, 0.578], ["Si", 0.7294, 0.5217, 0.4518], ["O", 0.3361, 0.4091, 0.4853], ["Si", 0.1324, 0.5787, 0.4641], ["O", 0.7914, 0.1836, 0.8229], ["O", 0.2718, 0.9691, 0.4773], ["O", 0.2442, 0.993, 0.311], ["O", 0.2801, 0.4376, 0.3655], ["O", 0.6182, 0.7456, 0.7647], ["O", 0.7946, 0.5988, 0.4008], ["O", 0.0469, 0.7163, 0.7716], ["Hf", 0.6639, 0.6875, 0.5926], ["O", 0.007, 0.873, 0.4764], ["O", 0.1912, 0.1337, 0.4834], ["O", 0.5221, 0.0964, 0.4291], ["O", 0.3168, 0.8466, 0.7757], ["Si", 0.4481, 0.3404, 0.7343], ["Si", 0.9016, 0.648, 0.7439], ["Si", 0.1509, 0.9932, 0.4545], ["Hf", 0.391, 0.8918, 0.4502], ["O", 0.7138, 0.5589, 0.6187], ["O", 0.1889, 0.9001, 0.7036], ["O", 0.853, 0.4903, 0.7299], ["O", 0.1192, 0.6569, 0.5115], ["O", 0.7929, 0.6633, 0.7779], ["O", 0.0329, 0.0094, 0.6523], ["Hf", 0.1493, 0.4682, 0.7068], ["O", 0.6332, 0.0084, 0.5905], ["O", 0.7807, 0.1535, 0.3232], ["O", 0.5581, 0.5558, 0.831], ["O", 0.7582, 0.4147, 0.8351], ["O", 0.7744, 0.9797, 0.7159], ["O", 0.754, 0.0237, 0.8969], ["O", 0.5402, 0.269, 0.7341], ["Hf", 0.8464, 0.5215, 0.645], ["Si", 0.6327, 0.6122, 0.7783], ["Hf", 0.8785, 0.1706, 0.6963], ["O", 0.0741, 0.3592, 0.5682], ["O", 0.4986, 0.8171, 0.7099], ["O", 0.2327, 0.4051, 0.8572], ["O", 0.4664, 0.1002, 0.5786], ["Hf", 0.2979, 0.1084, 0.5447], ["Si", 0.3437, 0.9298, 0.3149], ["O", 0.7003, 0.0178, 0.2436], ["Hf", 0.3916, 0.3834, 0.8494], ["O", 0.1335, 0.9182, 0.5648], ["O", 0.0489, 0.4752, 0.8259], ["O", 0.0818, 0.6555, 0.2252], ["O", 0.6927, 0.1886, 0.5077], ["Si", 0.6636, 0.2167, 0.4521], ["O", 0.291, 0.8001, 0.279], ["O", 0.2914, 0.6751, 0.4418], ["Hf", 0.679, 0.1978, 0.5802], ["O", 0.7597, 0.1985, 0.4095], ["Hf", 0.1428, 0.4088, 0.3141], ["O", 0.0349, 0.2384, 0.2782], ["Hf", 0.1883, 0.1942, 0.6456], ["O", 0.3663, 0.8923, 0.3723], ["Hf", 0.0816, 0.8689, 0.6412], ["Hf", 0.3492, 0.5311, 0.4261], ["O", 0.0812, 0.271, 0.6735], ["Si", 0.4793, 0.4322, 0.5105], ["O", 0.4207, 0.2715, 0.8948], ["Hf", 0.9424, 0.5919, 0.3637], ["Hf", 0.8859, 0.0557, 0.2883], ["O", 0.8838, 0.9681, 0.2253], ["O", 0.2832, 0.0746, 0.6304], ["O", 0.0077, 0.4577, 0.6526], ["Si", 0.0988, 0.9404, 0.3397], ["O", 0.2152, 0.2232, 0.5717], ["O", 0.0307, 0.5758, 0.4225], ["O", 0.1485, 0.0003, 0.396], ["O", 0.3179, 0.6646, 0.8493], ["O", 0.8508, 0.2075, 0.6236], ["O", 0.5263, 0.6667, 0.4014], ["O", 0.5025, 0.0352, 0.3023], ["O", 0.2676, 0.5375, 0.7702], ["O", 0.461, 0.2872, 0.5244], ["O", 0.5696, 0.9032, 0.4256], ["O", 0.1358, 0.4375, 0.4687], ["O", 0.5556, 0.5028, 0.7347], ["O", 0.4536, 0.8801, 0.517], ["Hf", 0.3686, 0.7299, 0.6531], ["O", 0.9515, 0.1104, 0.5061], ["Si", 0.6501, 0.8287, 0.7101], ["Si", 0.8519, 0.2856, 0.3598], ["O", 0.6653, 0.7539, 0.6629], ["O", 0.1961, 0.6736, 0.7038], ["Hf", 0.4327, 0.7751, 0.7941], ["Si", 0.2058, 0.5148, 0.8287], ["O", 0.9852, 0.3195, 0.7456], ["O", 0.6752, 0.3089, 0.6464], ["Hf", 0.8677, 0.3621, 0.7935], ["H", 0.9545, 0.9506, 0.2156], ["H", 0.6248, 0.0295, 0.2538], ["H", 0.6818, 0.9699, 0.2124], ["H", 0.0066, 0.5726, 0.2134], ["H", 0.4446, 0.2015, 0.8958], ["H", 0.6384, 0.2326, 0.8752], ["H", 0.7049, 0.9343, 0.9106], ["H", 0.7624, 0.4904, 0.8522]]}, "definitions": "The barrier for holes is the channel's valence edge less the insulator's, and that for electrons is the insulator's conduction edge less the channel's. By our own rule, the glass's valence edge passes over one filled level for every 20 anions, which in oxides usually puts it 0.2 to 0.7 eV under the highest, and with nitrogen can put it further. Its conduction edge passes over up to as many empty levels that are spread over fewer than ten atoms.", "run_times": ["r²SCAN and HSE06 on the channel in our DFT code, 2 runs (3 to 12 atoms): 24 to 45 s each on 16 vCPUs (AMD EPYC, Intel Xeon).", "melt, quench and vibrations of the glass with PET-MAD, 6 runs (108 atoms): 848 to 2,033 s each on 4 vCPUs (AMD EPYC, Intel Xeon).", "r²SCAN relaxation of the glass in our DFT code, 6 runs (108 atoms): 125 to 521 s each on 16 vCPUs (AMD EPYC, Intel Xeon).", "levels of the glass in our DFT code, once with HSE06 and twice with dielectric-dependent PBE0, 6 runs (108 atoms): 339 to 556 s each on 16 vCPUs (AMD EPYC).", "melt and quench of the film with PET-MAD, 16 runs (138 atoms): 853 to 2,186 s each on 4 vCPUs (AMD EPYC, Intel Xeon).", "relaxation of the sheet on the film with PET-MAD and D3, 16 runs (174 atoms): 344 to 822 s each on 4 vCPUs (AMD EPYC).", "r²SCAN+rVV10 relaxation of the stack in our DFT code, 16 runs (174 atoms): 112 to 174 s each on 16 vCPUs (AMD EPYC)."]}